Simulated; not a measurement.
{"series": "Core levels after a step on α-cristobalite SiO₂(101) with 4.9 single silanols per nm²: first Sb(NMe₂)₃ binds at O–H and loses NMe₂ as HNMe₂; and in this step HY replaces the grafted group's NMe₂ with Y, releasing HNMe₂", "what_changes": "the molecule HY", "about": "These values are gathered from the members' own records, and the series may have further members that aren't given here. A pair of members is compared in the methods that have both. The methods disagree on it if two put it in opposite orders, each by more than any stated margin, and it's otherwise too close to tell if one is within that margin. Signs are counted likewise. A percentage is null where the mean size is within the margin. Agreement between methods doesn't show that they're right.", "quantities": [{"quantity": "Sb 3d5/2 binding energy from the clean face's vacuum level, in eV", "methods_and_checks": ["Plane-wave PAW DFT in VASP 6.6.1, as the difference of total energies with and without a core hole, corrected on a surface for the hole's periodic images. Each functional takes the same structure, which r²SCAN+rVV10 in our DFT code relaxed, mostly from a learned potential's proposal. Each element's binding energies are tied to one measured line, so the functionals' agreement on their size shows little, and it's their changes between members that test them. The runs have a frozen core, and on our test molecules r²SCAN's 2p shifts of Al, Si, P and S were on average 6 to 7% larger than all-electron PySCF's, by up to 0.6 eV, and some metals' were off by as large a share or more. A small shift whose initial- and final-state parts nearly cancel can be off by a larger one. A member with unlike atoms of an element gives the sort that its note names. Unless the quantity names an element, that atom can be of another element from one member to the next, as the one that binds comes first. Outside metals each face has its own zero, its vacuum level, so a change of binding energy between faces includes that of their potentials, and spectra wouldn't show it as it stands. Members can differ in their site and coverage, and their own records have the known errors."], "members": [{"member": "H₂O", "note": "3d5/2 of Sb in C2H7NOSb, bonded to O and N, and to O of the surface; its own record has a doubt; its sort is unchecked against measurements. Its energy was slow to settle, probably as electrons drifted into a level that the hole pulls down, so every functional's value may include some or all of that transfer.", "r²SCAN": 536.56, "HSE06": 536.69, "PBEsol": 536.49}, {"member": "H₂S", "note": "3d5/2 of Sb in C2H7NSSb, bonded to N and S, and to O of the surface; its own record has a doubt; its sort is unchecked against measurements. Its energy was slow to settle, probably as electrons drifted into a level that the hole pulls down, so every functional's value may include some or all of that transfer.", "HSE06": 536.03, "PBEsol": 535.85}]}, {"quantity": "N 1s binding energy from the clean face's vacuum level, in eV", "methods_and_checks": ["Plane-wave PAW DFT in VASP 6.6.1, as the difference of total energies with and without a core hole, corrected on a surface for the hole's periodic images. Each functional takes the same structure, which r²SCAN+rVV10 in our DFT code relaxed, mostly from a learned potential's proposal. Each element's binding energies are tied to one measured line, so the functionals' agreement on their size shows little, and it's their changes between members that test them. The runs have a frozen core, and on our test molecules r²SCAN's 2p shifts of Al, Si, P and S were on average 6 to 7% larger than all-electron PySCF's, by up to 0.6 eV, and some metals' were off by as large a share or more. A small shift whose initial- and final-state parts nearly cancel can be off by a larger one. A member with unlike atoms of an element gives the sort that its note names. Unless the quantity names an element, that atom can be of another element from one member to the next, as the one that binds comes first. Outside metals each face has its own zero, its vacuum level, so a change of binding energy between faces includes that of their potentials, and spectra wouldn't show it as it stands. Members can differ in their site and coverage, and their own records have the known errors."], "members": [{"member": "H₂O", "note": "1s of N in C2H7NOSb, bonded to 2 C and Sb; its own record has a doubt; its sort is unchecked against measurements. Its energy was slow to settle, probably as electrons drifted into a level that the hole pulls down, so every functional's value may include some or all of that transfer.", "r²SCAN": 404.58, "HSE06": 404.63, "PBEsol": 404.78}, {"member": "H₂S", "note": "1s of N in C2H7NSSb, bonded to 2 C and Sb; its own record has a doubt; its sort is unchecked against measurements. Its energy was slow to settle, probably as electrons drifted into a level that the hole pulls down, so every functional's value may include some or all of that transfer.", "HSE06": 404.39, "PBEsol": 404.53}]}, {"quantity": "C 1s binding energy from the clean face's vacuum level, in eV", "methods_and_checks": ["Plane-wave PAW DFT in VASP 6.6.1, as the difference of total energies with and without a core hole, corrected on a surface for the hole's periodic images. Each functional takes the same structure, which r²SCAN+rVV10 in our DFT code relaxed, mostly from a learned potential's proposal. Each element's binding energies are tied to one measured line, so the functionals' agreement on their size shows little, and it's their changes between members that test them. The runs have a frozen core, and on our test molecules r²SCAN's 2p shifts of Al, Si, P and S were on average 6 to 7% larger than all-electron PySCF's, by up to 0.6 eV, and some metals' were off by as large a share or more. A small shift whose initial- and final-state parts nearly cancel can be off by a larger one. A member with unlike atoms of an element gives the sort that its note names. Unless the quantity names an element, that atom can be of another element from one member to the next, as the one that binds comes first. Outside metals each face has its own zero, its vacuum level, so a change of binding energy between faces includes that of their potentials, and spectra wouldn't show it as it stands. Members can differ in their site and coverage, and their own records have the known errors."], "members": [{"member": "H₂O", "note": "1s of C in C2H7NOSb, bonded to 3 H and N; the mean of 1 at 291.44 and 1 at 291.87 in r²SCAN; its own record has a doubt; its sort is unchecked against measurements. At least one line's energy was slow to settle, probably as electrons drifted into a level that the hole pulls down, so every functional's value may include some or all of that transfer.", "HSE06": 291.67, "PBEsol": 291.69}, {"member": "H₂S", "note": "1s of C in C2H7NSSb, bonded to 3 H and N; its own record has a doubt; its sort is unchecked against measurements. Its energy was slow to settle, probably as electrons drifted into a level that the hole pulls down, so every functional's value may include some or all of that transfer.", "HSE06": 291.45, "PBEsol": 291.46}]}, {"quantity": "shift from the substrate's own line, of a surface atom that the species has changed, in eV", "methods_and_checks": ["Plane-wave PAW DFT in VASP 6.6.1, as the difference of total energies with and without a core hole, corrected on a surface for the hole's periodic images. Each functional takes the same structure, which r²SCAN+rVV10 in our DFT code relaxed, mostly from a learned potential's proposal. Each element's binding energies are tied to one measured line, so the functionals' agreement on their size shows little, and it's their changes between members that test them. The runs have a frozen core, and on our test molecules r²SCAN's 2p shifts of Al, Si, P and S were on average 6 to 7% larger than all-electron PySCF's, by up to 0.6 eV, and some metals' were off by as large a share or more. A small shift whose initial- and final-state parts nearly cancel can be off by a larger one. A member with unlike atoms of an element gives the sort that its note names. Unless the quantity names an element, that atom can be of another element from one member to the next, as the one that binds comes first. Outside metals each face has its own zero, its vacuum level, so a change of binding energy between faces includes that of their potentials, and spectra wouldn't show it as it stands. Members can differ in their site and coverage, and their own records have the known errors."], "members": [{"member": "H₂O", "note": "1s of surface O bonded to Si, and to Sb of the species; its own record has a doubt; its sort is unchecked against measurements. Its energy was slow to settle, probably as electrons drifted into a level that the hole pulls down, so every functional's value may include some or all of that transfer.", "HSE06": -0.78, "PBEsol": -0.68}, {"member": "H₂S", "note": "1s of surface O bonded to Si, and to Sb of the species; its own record has a doubt; its sort is unchecked against measurements. Its energy was slow to settle, probably as electrons drifted into a level that the hole pulls down, so every functional's value may include some or all of that transfer.", "HSE06": -1.15, "PBEsol": -1.06}]}]}